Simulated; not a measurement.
{"series": "Wet etching by H₂O₂, as an oxidant, with 3 further water molecules: M–H with three M′H₃ groups", "what_changes": "the elements M and M′", "about": "These values are gathered from the members' own records, and the series may have further members that aren't given here. A pair of members is compared in the methods that have both. The methods disagree on it if two put it in opposite orders, each by more than any stated margin, and it's otherwise too close to tell if one is within that margin. Signs are counted likewise. A percentage is null where the mean size is within the margin. Agreement between methods doesn't show that they're right.", "quantities": [{"quantity": "the free-energy barrier at 25 °C, in kJ/mol, as the largest rise from the separate reactants, their complex or an intermediate", "methods_and_checks": ["Each cluster is a free molecule, whose name gives the bond that breaks after a dash, or as atoms 1 and 2 of its SMILES, and one step's rate isn't a film's etch rate. The functionals' values are def2-TZVPD single points by PySCF 2.15.1, in SMD water unless another continuum is named, on B3LYP-D4's structures, which a learned potential proposed, and with B3LYP-D4's vibrations. Any CCSD(T) is Psi4 1.11's DLPNO, with MP2's correction to the basis limit and ωB97M-V's solvation. The separate reactants are the cluster alone, and the etchant with its waters, each at 1 mol/L but for water, which is pure. Every method's barrier is along the path whose top is the lowest found by ωB97M-V, though it may start from a minimum beside that path, and every method's highest free energy is on that same path, which needn't be the lowest by the other methods. These calculations missed their check against measurements. ωB97M-V's barriers are 13 kJ/mol (17%) off on average for molecules in water, and order 49 of 53 clearly different pairs rightly, but its differences are about as far off as the measured ones are large. Against films' etch rates it's 27 kJ/mol (30%) off for Si, Ge and their compounds, and 44 (54%) too low for metals' oxides. It orders only 24 of 35 clear pairs of films rightly, and wrongly makes nitride faster than silica in dilute HF, and Ge slower than Si in H₂O₂.", "In our oxidations by peroxides, ωB97M-V is on average 14 kJ/mol (about 12% of the barrier) above CCSD(T) at 100 highest saddles whose O–O is over 1.7 Å, by up to 49, but on average level with it at 292 shorter ones. So a barrier with a long O–O is probably too high, and its choice between two mechanisms with unlike O–O lengths is unreliable.", "The products' complex is the lowest oxidised form that was found, which may lie further steps beyond the last saddle."], "members": [{"member": "Si(SiH₃)₃–H", "note": "Oxidation in one step. Its record lists a doubt.", "ωB97M-V": 147.4, "PBE0-D3(BJ)": 134.0, "r²SCAN-D4": 105.0, "LC-ωPBE-D3(BJ)": 167.4, "CCSD(T)": 151.6, "ωB97M-V in C-PCM": 151.1}, {"member": "Si(GeH₃)₃–H", "note": "Oxidation in several steps.", "ωB97M-V": 146.3, "PBE0-D3(BJ)": 133.0, "r²SCAN-D4": 102.2, "LC-ωPBE-D3(BJ)": 167.3, "ωB97M-V in C-PCM": 150.1}, {"member": "Ge(SiH₃)₃–H", "note": "Oxidation in one step. Its record lists a doubt.", "ωB97M-V": 161.7, "PBE0-D3(BJ)": 125.0, "r²SCAN-D4": 86.3, "LC-ωPBE-D3(BJ)": 183.8, "ωB97M-V in C-PCM": 166.6}, {"member": "Ge(GeH₃)₃–H", "note": "Oxidation in one step. Its record lists a doubt.", "ωB97M-V": 152.2, "PBE0-D3(BJ)": 116.6, "r²SCAN-D4": 79.2, "LC-ωPBE-D3(BJ)": 173.3, "ωB97M-V in C-PCM": 164.3}], "agreement": {"margin": 4.0, "all methods": {"on_each_member's_sign": {"agree": 4, "disagree": 0}, "on_each_pair's_order": {"agree": 0, "disagree": 4, "too_close_to_tell": 2}}, "PBE0-D3(BJ) against ωB97M-V": {"on_each_member's_sign": {"agree": 4, "disagree": 0}, "on_each_pair's_order": {"agree": 1, "disagree": 4, "too_close_to_tell": 1}, "mean_difference": -24.8, "mean_absolute_difference_as_percent_of_the_mean_size": 16.3, "mean_absolute_difference_in_changes_between_members_as_percent_of_their_mean_size": 181.2}, "r²SCAN-D4 against ωB97M-V": {"on_each_member's_sign": {"agree": 4, "disagree": 0}, "on_each_pair's_order": {"agree": 1, "disagree": 4, "too_close_to_tell": 1}, "mean_difference": -58.7, "mean_absolute_difference_as_percent_of_the_mean_size": 38.7, "mean_absolute_difference_in_changes_between_members_as_percent_of_their_mean_size": 250.8}, "LC-ωPBE-D3(BJ) against ωB97M-V": {"on_each_member's_sign": {"agree": 4, "disagree": 0}, "on_each_pair's_order": {"agree": 5, "disagree": 0, "too_close_to_tell": 1}, "mean_difference": 21.1, "mean_absolute_difference_as_percent_of_the_mean_size": 13.9, "mean_absolute_difference_in_changes_between_members_as_percent_of_their_mean_size": 12.5}, "ωB97M-V in C-PCM against ωB97M-V": {"on_each_member's_sign": {"agree": 4, "disagree": 0}, "on_each_pair's_order": {"agree": 4, "disagree": 0, "too_close_to_tell": 2}, "mean_difference": 6.12, "mean_absolute_difference_as_percent_of_the_mean_size": 4.0, "mean_absolute_difference_in_changes_between_members_as_percent_of_their_mean_size": 51.6}}}, {"quantity": "the path's highest free energy above the separate reactants at 25 °C, in kJ/mol", "methods_and_checks": ["Each cluster is a free molecule, whose name gives the bond that breaks after a dash, or as atoms 1 and 2 of its SMILES, and one step's rate isn't a film's etch rate. The functionals' values are def2-TZVPD single points by PySCF 2.15.1, in SMD water unless another continuum is named, on B3LYP-D4's structures, which a learned potential proposed, and with B3LYP-D4's vibrations. Any CCSD(T) is Psi4 1.11's DLPNO, with MP2's correction to the basis limit and ωB97M-V's solvation. The separate reactants are the cluster alone, and the etchant with its waters, each at 1 mol/L but for water, which is pure. Every method's barrier is along the path whose top is the lowest found by ωB97M-V, though it may start from a minimum beside that path, and every method's highest free energy is on that same path, which needn't be the lowest by the other methods. These calculations missed their check against measurements. ωB97M-V's barriers are 13 kJ/mol (17%) off on average for molecules in water, and order 49 of 53 clearly different pairs rightly, but its differences are about as far off as the measured ones are large. Against films' etch rates it's 27 kJ/mol (30%) off for Si, Ge and their compounds, and 44 (54%) too low for metals' oxides. It orders only 24 of 35 clear pairs of films rightly, and wrongly makes nitride faster than silica in dilute HF, and Ge slower than Si in H₂O₂.", "In our oxidations by peroxides, ωB97M-V is on average 14 kJ/mol (about 12% of the barrier) above CCSD(T) at 100 highest saddles whose O–O is over 1.7 Å, by up to 49, but on average level with it at 292 shorter ones. So a barrier with a long O–O is probably too high, and its choice between two mechanisms with unlike O–O lengths is unreliable.", "The products' complex is the lowest oxidised form that was found, which may lie further steps beyond the last saddle."], "members": [{"member": "Si(SiH₃)₃–H", "ωB97M-V": 147.4, "PBE0-D3(BJ)": 134.0, "r²SCAN-D4": 105.0, "LC-ωPBE-D3(BJ)": 167.4, "CCSD(T)": 151.6, "ωB97M-V in C-PCM": 151.1}, {"member": "Si(GeH₃)₃–H", "ωB97M-V": 146.3, "PBE0-D3(BJ)": 133.0, "r²SCAN-D4": 102.2, "LC-ωPBE-D3(BJ)": 167.3, "ωB97M-V in C-PCM": 150.1}, {"member": "Ge(SiH₃)₃–H", "ωB97M-V": 161.7, "PBE0-D3(BJ)": 125.0, "r²SCAN-D4": 86.3, "LC-ωPBE-D3(BJ)": 183.8, "ωB97M-V in C-PCM": 166.6}, {"member": "Ge(GeH₃)₃–H", "ωB97M-V": 152.2, "PBE0-D3(BJ)": 116.6, "r²SCAN-D4": 79.2, "LC-ωPBE-D3(BJ)": 173.3, "ωB97M-V in C-PCM": 164.3}], "agreement": {"margin": 4.0, "all methods": {"on_each_member's_sign": {"agree": 4, "disagree": 0}, "on_each_pair's_order": {"agree": 0, "disagree": 4, "too_close_to_tell": 2}}, "PBE0-D3(BJ) against ωB97M-V": {"on_each_member's_sign": {"agree": 4, "disagree": 0}, "on_each_pair's_order": {"agree": 1, "disagree": 4, "too_close_to_tell": 1}, "mean_difference": -24.8, "mean_absolute_difference_as_percent_of_the_mean_size": 16.3, "mean_absolute_difference_in_changes_between_members_as_percent_of_their_mean_size": 181.2}, "r²SCAN-D4 against ωB97M-V": {"on_each_member's_sign": {"agree": 4, "disagree": 0}, "on_each_pair's_order": {"agree": 1, "disagree": 4, "too_close_to_tell": 1}, "mean_difference": -58.7, "mean_absolute_difference_as_percent_of_the_mean_size": 38.7, "mean_absolute_difference_in_changes_between_members_as_percent_of_their_mean_size": 250.8}, "LC-ωPBE-D3(BJ) against ωB97M-V": {"on_each_member's_sign": {"agree": 4, "disagree": 0}, "on_each_pair's_order": {"agree": 5, "disagree": 0, "too_close_to_tell": 1}, "mean_difference": 21.1, "mean_absolute_difference_as_percent_of_the_mean_size": 13.9, "mean_absolute_difference_in_changes_between_members_as_percent_of_their_mean_size": 12.5}, "ωB97M-V in C-PCM against ωB97M-V": {"on_each_member's_sign": {"agree": 4, "disagree": 0}, "on_each_pair's_order": {"agree": 4, "disagree": 0, "too_close_to_tell": 2}, "mean_difference": 6.12, "mean_absolute_difference_as_percent_of_the_mean_size": 4.0, "mean_absolute_difference_in_changes_between_members_as_percent_of_their_mean_size": 51.6}}}, {"quantity": "the free energy of the whole reaction with the neutral reagent, between separate molecules with no explicit water at 25 °C, in kJ/mol", "methods_and_checks": ["Each cluster is a free molecule, whose name gives the bond that breaks after a dash, or as atoms 1 and 2 of its SMILES, and one step's rate isn't a film's etch rate. The functionals' values are def2-TZVPD single points by PySCF 2.15.1, in SMD water unless another continuum is named, on B3LYP-D4's structures, which a learned potential proposed, and with B3LYP-D4's vibrations. Any CCSD(T) is Psi4 1.11's DLPNO, with MP2's correction to the basis limit and ωB97M-V's solvation. The separate reactants are the cluster alone, and the etchant with its waters, each at 1 mol/L but for water, which is pure.", "Against eight measured equilibria, ωB97M-V's net reactions are 28 kJ/mol (109%) too favourable for the four in which HF replaces a borate's OH, and 6 (47%) off on average for the rest."], "members": [{"member": "Si(SiH₃)₃–H", "ωB97M-V": -391.8, "PBE0-D3(BJ)": -385.7, "r²SCAN-D4": -387.7, "LC-ωPBE-D3(BJ)": -392.3, "CCSD(T)": -401.8, "ωB97M-V in C-PCM": -389.2}, {"member": "Si(GeH₃)₃–H", "ωB97M-V": -396.9, "PBE0-D3(BJ)": -390.2, "r²SCAN-D4": -393.1, "LC-ωPBE-D3(BJ)": -397.0, "CCSD(T)": -407.9, "ωB97M-V in C-PCM": -394.5}, {"member": "Ge(SiH₃)₃–H", "ωB97M-V": -340.3, "PBE0-D3(BJ)": -335.9, "r²SCAN-D4": -337.1, "LC-ωPBE-D3(BJ)": -340.2, "CCSD(T)": -348.8, "ωB97M-V in C-PCM": -334.3}, {"member": "Ge(GeH₃)₃–H", "ωB97M-V": -348.3, "PBE0-D3(BJ)": -343.7, "r²SCAN-D4": -345.5, "LC-ωPBE-D3(BJ)": -348.1, "CCSD(T)": -357.7, "ωB97M-V in C-PCM": -339.7}], "agreement": {"margin": 4.0, "all methods": {"on_each_member's_sign": {"agree": 4, "disagree": 0}, "on_each_pair's_order": {"agree": 6, "disagree": 0}}, "PBE0-D3(BJ) against ωB97M-V": {"on_each_member's_sign": {"agree": 4, "disagree": 0}, "on_each_pair's_order": {"agree": 6, "disagree": 0}, "mean_difference": 5.45, "mean_absolute_difference_as_percent_of_the_mean_size": 1.5, "mean_absolute_difference_in_changes_between_members_as_percent_of_their_mean_size": 3.9}, "r²SCAN-D4 against ωB97M-V": {"on_each_member's_sign": {"agree": 4, "disagree": 0}, "on_each_pair's_order": {"agree": 6, "disagree": 0}, "mean_difference": 3.47, "mean_absolute_difference_as_percent_of_the_mean_size": 0.9, "mean_absolute_difference_in_changes_between_members_as_percent_of_their_mean_size": 2.1}, "LC-ωPBE-D3(BJ) against ωB97M-V": {"on_each_member's_sign": {"agree": 4, "disagree": 0}, "on_each_pair's_order": {"agree": 6, "disagree": 0}, "mean_difference": -0.075, "mean_absolute_difference_as_percent_of_the_mean_size": 0.1, "mean_absolute_difference_in_changes_between_members_as_percent_of_their_mean_size": 1.1}, "CCSD(T) against ωB97M-V": {"on_each_member's_sign": {"agree": 4, "disagree": 0}, "on_each_pair's_order": {"agree": 6, "disagree": 0}, "mean_difference": -9.72, "mean_absolute_difference_as_percent_of_the_mean_size": 2.6, "mean_absolute_difference_in_changes_between_members_as_percent_of_their_mean_size": 3.8}, "ωB97M-V in C-PCM against ωB97M-V": {"on_each_member's_sign": {"agree": 4, "disagree": 0}, "on_each_pair's_order": {"agree": 6, "disagree": 0}, "mean_difference": 4.9, "mean_absolute_difference_as_percent_of_the_mean_size": 1.3, "mean_absolute_difference_in_changes_between_members_as_percent_of_their_mean_size": 10.3}}}]}